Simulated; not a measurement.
{"formula": "Zn5TeSe4", "space_group": "I-4m2", "property": "doping limits", "method": {"name": "r²SCAN supercells of the charged native defects, at one k-point, corrected for their size, and set against HSE06's band edges", "program": "VASP 6.6.1, with our DFT code for the band edges and the permittivity, and pydefect 0.10.1 for the correction", "known_error": "Where two crystals' limits differed by 0.75 eV or more, the one with the lower value had reached the higher measured carrier density in 26 of 26 p-type pairs, mostly against three oxides, and 36 of 47 n-type ones, and in wide gaps the limits can be too hopeful by 0.7 eV or more."}, "notes": ["The limits are from vacancies of Zn, Te and Se; interstitial Zn, Te and Se; the antisites Se on Zn, Te on Zn, Zn on Se and Zn on Te. Net charges are in brackets, with any spin. With its electrons paired, each is taken at its usual charges, or, if it has none, at growing charges of both signs, up to one that is too great for it, and beyond 4 only as far as its ions' full charges lead. Unpaired electrons are tried where one of those states has a level for them. A listed state needn't be the defect's stable one anywhere in the gap, and at a high charge may include carriers that the host traps beside it. The supercell has 90 atoms, and its images lie 12.2 Å apart. There, at one mean-value k-point, away from Γ, VASP relaxed 69 defect structures with PBEsol, and then, with r²SCAN, each defect's best at each charge that it held. A relaxation stops, often at its first step in the second functional, once it is predicted to gain under 4 meV more in the first or 8 meV in the second, and that gain is counted. One that runs out of steps may have up to 50 meV left. The size correction (after Kumagai and Oba) uses a static permittivity of 9.7 to 9.8 by axis.", "A limit is the Fermi level at which the first of these native defects costs nothing, and says nothing of whether a dopant dissolves or is shallow.", "The remaining notes are on the crystal's structure and ground state.", "The gap in r²SCAN is typically 20 to 30% too narrow, by our tests.", "With spin–orbit coupling a gap in r²SCAN is usually too narrow, so it needn't be nearer the real one than the gap without."], "caution": "Some of these results are doubtful; see the notes after them.", "structure": {"cell": {"a": 4.078, "c": 28.681}, "sites": [["Zn", "2a", 0, 0, 0], ["Zn", "4e", 0, 0, 0.1937], ["Zn", "4e", 0, 0, 0.4033], ["Te", "2c", 0, 0.5, 0.25], ["Se", "4f", 0, 0.5, 0.0483], ["Se", "4f", 0, 0.5, 0.6451]], "relaxed_in": "r²SCAN", "starting_structure": "a calculated one from the Materials Project"}, "values": {"host_band_gap_eV": 2.07, "p_type_limit_above_valence_band_eV": -0.46, "n_type_limit_below_conduction_band_eV": -0.06, "growth_for_these_limits": "the best for each doping"}, "ground_state": {"method": "r²SCAN", "program": "our DFT code", "energy_above_hull_meV_per_atom": 15, "magnetic_order": "none"}, "notes_on_the_results": {"notes": ["Aligned by the mean electrostatic potential, HSE06's valence-band top lies 0.29 eV below r²SCAN's, and its conduction-band bottom 0.21 eV above r²SCAN's, whose gap is 1.57 eV with the supercell's settings. These values leave out spin–orbit coupling, which narrows the ground state's gap by 0.21 eV. The chemical potentials are bounded by the crystal's competing phases, calculated in our DFT code with r²SCAN at 0 K. Any lower form of its own formula is ignored. These energies put the crystal 15 meV per atom above its competing phases of other formulas, which is within the functional's error, so it is taken as level with them, which narrows the chemical potentials' range or fixes them.", "p-type limit: −0.46 eV, counted from the valence-band top into the gap, and so inside the band. Only with the Fermi level there would interstitial Zn (2+) cost nothing. This is with chemical potentials, counted from the elements at 0 K, of −1.14 eV for Zn, 0.00 eV for Te and −0.57 eV for Se, in equilibrium with elemental Te, solid ZnSe from the Materials Project and solid ZnTe from the Materials Project.", "In that growth, with the Fermi level at the valence-band top, the formation energies, in the order in which the donors would pin it, are 0.92 eV for interstitial Zn (2+), 0.97 eV for the Te vacancy (2+), 1.12 eV for Te on Zn (2+), 1.14 eV for the Se vacancy (2+), 1.83 eV for Se on Zn (2+), 2.63 eV for Zn on Te (2+), 2.84 eV for Zn on Se (2+), 1.46 eV for Te on Zn (+, spin 1/2), 1.89 eV for Se on Zn (+, spin 1/2), 2.51 eV for interstitial Zn (+, spin 1/2), 3.30 eV for Zn on Te (+, spin 1/2) and 3.80 eV for Zn on Se (+, spin 1/2). Interstitial Zn (2+) has 2 Se at 2.49 Å, 2 Te at 2.63 Å and 5 Zn at 3.02 Å.", "n-type limit: −0.06 eV, counted from the conduction-band bottom into the gap, and so inside the band. Only with the Fermi level there would the Zn vacancy (2−) cost nothing. By HSE06's edges that is too near the edge to tell whether n-type doping is hindered. This is with chemical potentials, counted from the elements at 0 K, of 0.00 eV for Zn, −1.14 eV for Te and −1.70 eV for Se, in equilibrium with elemental Zn, solid ZnSe from the Materials Project and solid ZnTe from the Materials Project.", "In that growth, with the Fermi level at the conduction-band bottom, the formation energies, in the order in which the acceptors would pin it, are 0.13 eV for the Zn vacancy (2−), 1.00 eV for the Te vacancy (2−), 1.78 eV for the Se vacancy (2−), 2.23 eV for Zn on Te (2−), 4.82 eV for Zn on Se (4−), 2.59 eV for Zn on Se (2−), 1.43 eV for the Zn vacancy (−, spin 1/2), 1.57 eV for the Te vacancy (−, spin 1/2), 1.69 eV for Zn on Te (−, spin 1/2), 2.12 eV for the Se vacancy (−, spin 1/2), 4.30 eV for interstitial Se (2−), 2.30 eV for Zn on Se (−, spin 1/2), 5.53 eV for interstitial Te (2−) and 4.65 eV for interstitial Se (−, spin 1/2). Where a defect costs more at a greater charge, by these energies it never takes that charge with the Fermi level in the gap. Around the Zn vacancy (2−), its 2 nearest Se (at first 2.47 Å away) move about 0.1 Å inwards, and its 2 nearest Te (at first 2.60 Å away) move about 0.2 Å inwards.", "Se on Zn (4+), Se on Zn (3+), Te on Zn (4+), Te on Zn (3+), Zn on Se (4+), Zn on Se (3+), Zn on Te (4+) and Zn on Te (3+) are left out, since each doesn't hold that charge here, and takes electrons from the valence band or from distant atoms. Interstitial Te (−), Zn on Se (3−), Zn on Te (4−) and Zn on Te (3−) are left out, since each doesn't hold that charge here, and gives electrons to the conduction band or to distant atoms. Whether a defect holds a charge was tested only in PBEsol or r²SCAN, so a state that is left out might be held with the Fermi level between r²SCAN's band edge and HSE06's. Both limits lie beyond r²SCAN's own band edges, so such a state could pin the Fermi level sooner. A hole or an electron in a wide orbital that is made of a band's own states is taken to move with that band's edge from r²SCAN to HSE06. The formation energies above include that change, which is 0.29 eV for the Zn vacancy (−, spin 1/2)."]}, "run_times": {"this_property": ["Our DFT code, r²SCAN single point (10 atoms, 49 k-points): 7 s on 4 vCPUs (Intel Xeon 6975P-C).", "Our DFT code, HSE06 single point (10 atoms, 49 k-points): 40 s on 16 vCPUs (Intel Xeon).", "Our DFT code, r²SCAN single point with band energies (10 atoms, 81 k-points, bands at 4 k-points): 9 s on 4 vCPUs (Intel Xeon 6975P-C).", "Our DFT code, r²SCAN DFPT Γ-point phonons, permittivity and Born charges with their ground state (10 atoms, 81 k-points, 392-point k-mesh for the density and further k-points of its own for the field's response): 68 s on 16 vCPUs (AMD EPYC).", "pydefect, finite-size charge corrections, 95 runs: 2 to 5 s each on 4 vCPUs, summing to 4.6 min.", "Its runs, timed or not, include those on the perfect crystal, and any on an element, but not those behind its hull of competing phases."]}}